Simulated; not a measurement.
{"title": "A matched pair for the selective deposition of Ru: Ru(EtCp)₂, with EtSH as the inhibitor, on Ru(0001) and on Si₃N₄", "precursor": "Ru(EtCp)₂ [bis(ethylcyclopentadienyl)ruthenium]", "inhibitor": "EtSH [ethanethiol]", "co-reactant": "H₂ [hydrogen]", "series": ["Selective deposition: Ru(EtCp)₂ [bis(ethylcyclopentadienyl)ruthenium], after each inhibitor, on two surfaces. The first is bare Ru(0001), and the second is amorphous Si₃N₄ with 4.3 NH₂ and 4.3 NH per nm²"], "method": "Plane-wave PAW DFT, on periodic slabs. Learned potentials quenched any glass and proposed the poses and paths, and r²SCAN+rVV10 refined the lowest, so it gives the structures, bond lengths and charges. The other functionals' energies are single points on those structures, with hybrids only where the slab has a gap. A lower pose or path may exist, and only a few sorts of first reaction were searched. On a layer those were up to three sorts at what is left of the surface, and one attack on the inhibitor.", "known_errors": "Such calculations failed our test of whether they predict a measured selectivity. A kinetic rule, which we fixed beforehand, turned their energies into a call of growth on one surface, on the other, or with no selectivity. It was right for 22 of 50 published cases (44%), where always saying “no selectivity” is right for 25. Of the 25 selective cases it got 6 and had 3 backwards, and it called 9 of the other 25 selective. Where all the functionals agreed it was right for 19 of 38. On 24 further cases it got 11, as does that same guess. This tests the slabs, the energies and that rule together, and says nothing of any one energy's accuracy. The simpler comparisons of rates that are given here weren't tested themselves, and neither they nor the methods' agreement should be read as a forecast of whether or where a film grows. Each surface is one small, ideal patch, which is taken to stay as it is. A rate is that of the most reactive site that was found, however scarce, so a face with few such sites can seem as reactive as one with many. Steps, grain boundaries, dirt, later reactions, the precursor's decomposition in the gas and the growth of nuclei are left out, so a ratio of first steps' rates isn't a film's selectivity. This method's transition states missed our check against measurements: r²SCAN+rVV10 put 18 of 19, mostly of small molecules on silicon and metals, lower against the gas than experiments do, and was off by 0.38 eV on average (76% of their mean size, or 3.7 decades in a rate at 250 °C), and rev-vdW-DF2 by 0.30 eV (59%). A second check judged r²SCAN+rVV10's mean errors by pass marks that we fixed beforehand. Its measurements are mostly of small molecules, and its desorptions mostly of weakly bound ones, near 200 K. The 55 free-energy barriers to desorption from metals were 22% off, mostly too high, which passes, but is no better than guessing one value for all (rev-vdW-DF2 was 30% off, mostly too low, and misses). Without Au and Ag r²SCAN+rVV10's error is 32%, which would miss. The 31 on bare oxides and graphite were 18% off, which passes (rev-vdW-DF2 was 29% off, and misses). The 20 prefactors of desorption were 1.5 decades off, mostly too high, which only just passes, but is no better than guessing one value for all. The 16 free-energy barriers to a first reaction on metals were 26% off, mostly too low, which misses (rev-vdW-DF2 was 26% off, mostly too low, and misses). The 14 free-energy barriers to a layer's decomposition on metals were 51% off, mostly too high, which misses, and is no better than guessing one value for all (rev-vdW-DF2 was 50% off, and misses). The worst was four times too high, in a perfect layer that left its fragments no free site, and 3 more layers gave no value. The 10 chances that a precursor reacts at a collision were 4.2 decades off, too high in 8, which misses, and is no better than guessing one value for all (rev-vdW-DF2 was 4.0 decades off, too high in 8, and misses). About half of those references are our estimates from the dose that saturates a face, whereas the calculation is for its best site. The 12 chances that H₂ or CH₄ reacts at a collision with a metal were 1.6 decades off, too high in 12, which passes (rev-vdW-DF2 was 1.0 decades off, too high in 10, and passes). The 43 full layers' densities were 27% off, which misses. On metals the outcome was right for 42 of 43 molecules that react on heating, and 18 of 27 that leave whole, which misses. Another 5 of its slowest cases hadn't ended. No rate was checked for a precursor of Mo, Ru or Hf, on a native oxide, or for any precursor on a layer. The Si₃N₄ slab isn't in its lowest form. The values here count from the slab as it was prepared, unless they say otherwise.", "definitions": "Energies are electronic ones, in eV, with no zero-point term. A binding energy, a top and a reaction energy count from the surface and the molecule apart, and are negative where they lie lower. A reaction's top is its highest saddle, or what stands in for one, and its products may lie higher still. Its barrier is that top above the whole molecule's bound state, as it's given. No barrier was searched between that state and the gas or a path's start, so the desorption barrier is taken as the binding's size. A reaction's values are those of the site where its path was followed, and its product may lie lower at another. A table of the fastest reaction's rates takes each method's own fastest at each temperature. But on a layer each reaction's way in from the gas was followed too, and gives the top where it's the harder step. A layer's loss counts from the intact layer, with any co-reactant apart. It's that of one of the better-held molecules, so a weaker one may go sooner, and the last ones later. A method that has no value for it is given r²SCAN+rVV10's in the fates. Those and the uptakes are a freshly dosed layer's, before any co-reactant. A star marks what is bound to the surface, and ·H a molecule or ligand that has taken up a hydrogen.", "rates": {"about": "Rates are by transition-state theory, from each named method's energies on r²SCAN+rVV10's structures, with a value for each temperature. The spread is the range of the methods' logarithms. rev-vdW-DF2 and optB88-vdW are close kin, so their agreement shows little. Gases are ideal, with their translation, rigid rotation, symmetry number and spin. Calculated vibrations are r²SCAN+rVV10's harmonic ones, of the whole molecule and of the surface's light atoms that it engages. A small imaginary one counts as real, and any under 50 cm⁻¹ is raised to that. Estimated vibrations come from a rule of ours, which turns a gas's rigid motions into soft vibrations and is fitted to calculated ones, so their prefactors are only typical ones. On 919 calculated states, most of them outside that fit, it misses the free energy's thermal part by 12% on average (about 13-fold in a rate at 280 °C), and by far more with bulky ligands, so it's shifted to match a like calculated state where there is one. For a bulky precursor that is bonded or reacting on an insulator's layer, that shift instead comes from fits of ours to how tightly its structure is held, made on about 4,000 calculated states. With each face left out in turn, they miss those states' thermal part by 5% on average (about threefold in a rate at 250 °C). They're less sure in the most crowded states, and at a top that is no saddle. On a conductor's layer the same fits are used, and are less sure, since they were made on insulators. They're corrected there by half of their mean miss on the clean face, for that precursor or else for others. Every site is taken to cover 0.2 nm², to match the calculated one, to ignore its neighbours and to trap each molecule that strikes it while it's empty. Desorption follows from that by detailed balance. “At once” marks a constant over kT/h, about 10¹³ s⁻¹, where this theory fails and no spread is given. A reaction's rate is how fast an unreacted site is converted for good, if that were its only reaction. A product can fall back until its by-product leaves, or until a further step uses it up, which is assumed to take a second. Only the time that a site spends unreacted is counted, so a rate can exceed that step's. A layer's group that leaves as a molecule counts as lost only once it's in the gas. An H atom that splits off an arriving molecule on a metal is assumed not to return. The rate includes the wait for a molecule, so it can't exceed the collisions, and methods that all reach that limit may still differ on the barrier. Tunnelling, other conformers and a weakly bound molecule's free gliding are left out, so the spread isn't the whole error. These are single steps on an ideal face, and not rates of growth.", "celsius": [150, 250, 350], "pressures_Pa": {"precursor": 10, "inhibitor": 100, "co-reactant": 100}}, "surfaces": {"Ru(0001)": {"is": "bare Ru(0001)", "work_function_eV": {"r²SCAN+rVV10": 5.15}}, "Si₃N₄": {"is": "amorphous Si₃N₄ with 4.3 NH₂ and 4.3 NH per nm²", "note": "This is one patch of 1.2 nm² of one glass, whose sites differ from each other and from other patches'. Its top has tetrahedra that share an edge, which may be unusually reactive.", "slab's_band_edges_from_the_vacuum_eV": {"r²SCAN+rVV10": {"highest_filled": -4.53, "lowest_empty": -0.76}, "HSE06-D3(BJ)": {"highest_filled": -5.15, "lowest_empty": -0.75}}}}, "precursor_on_the_clean_surfaces": {"Ru(0001)": {"cell": "1.01 nm², 64 atoms before the gas, 3×3 k-points and 510 eV", "doubts": ["Some of these results are doubtful; see the notes after them."], "whole_molecule": {"held_by": "3 bonds between its Ru and the face's Ru and 5 bonds between its C and the face's Ru", "shortest_distances_Å": {"its Ru to the face's Ru": 2.56, "its C to the face's Ru": 2.14}, "its_most_stretched_bond": "Ru–C, by 114%", "bader_charge_of_the_bound_molecule_e": -0.38, "binding_energy_eV": {"r²SCAN+rVV10": -3.15, "rev-vdW-DF2": -2.7, "optB88-vdW": -2.62, "spread": "0.53 eV (17%)"}, "vibrations": "calculated", "desorption": {"log10_prefactor_per_second_at_250_C": 18.1, "log10_rate_constant_per_second": {"r²SCAN+rVV10": [-20.3, -13.0, -8.0], "rev-vdW-DF2": [-15.0, -8.6, -4.3], "optB88-vdW": [-14.0, -7.9, -3.7], "spread": [6.3, 5.1, 4.3]}}}, "fastest_reaction_by_r²SCAN+rVV10_at_250_C": {"equation": "Ru(EtCp)₂ → C₁₄H₁₇Ru* + H*, by C–H scission", "doubts": ["Its top is the highest structure on the lowest way through all that DFT's search calculated, and may be no true saddle.", "Some of these results are doubtful; see the notes after them."], "sort": "scission of one of its C–H bonds", "lengths_at_its_top_Å": {"C–H, parting": 1.44}, "bader_charge_of_the_gas's_atoms_at_its_end_e": -0.59, "barrier_eV": {"r²SCAN+rVV10": 0.21, "rev-vdW-DF2": 0.18, "optB88-vdW": 0.22, "spread": "0.04 eV (19%)"}, "reaction_energy_eV": {"r²SCAN+rVV10": -3.94, "rev-vdW-DF2": -3.44, "optB88-vdW": -3.31, "spread": "0.63 eV (16%)"}, "vibrations": "calculated", "log10_prefactor_per_second_at_250_C": 13.0, "notes_on_the_results": {"doubts": ["An approximate top stands in for its transition state, so its rate is rough.", "On its path the molecule comes near its periodic image, so the values include that contact."]}}, "log10_rate_of_the_fastest_reaction_per_site_per_second": {"r²SCAN+rVV10": [4.2, 4.1, 4.1], "rev-vdW-DF2": [4.2, 4.1, 4.1], "optB88-vdW": [4.2, 4.1, 4.1], "spread": [0.0, 0.0, 0.0]}, "other_reactions": [{"equation": "Ru(EtCp)₂ → Ru(EtCp)* + EtCp*", "no_result": "DFT followed it, but its top, its product or its rate was unsound, so its values are left out. As calculated it wasn't clearly faster than those that are given, though it might be."}], "notes_on_the_results": {"doubts": ["The bound molecule comes within 2.3 Å of its periodic image, so its energy includes that contact.", "The bound molecule has a bond far longer than in the gas (Ru–C, by 114%), so it's only loosely called whole. Its binding, and the barriers that count from it, are those of a molecule that has already opened or partly come apart."]}}, "Si₃N₄": {"cell": "1.16 nm², 105 atoms before the gas, 1×1 k-points and 510 eV", "doubts": ["Some of these results are doubtful; see the notes after them."], "whole_molecule": {"held_by": "no bond or hydrogen bond, going by distances", "shortest_distances_Å": {"its H to the face's Si": 2.65}, "bader_charge_of_the_bound_molecule_e": -0.01, "binding_energy_eV": {"r²SCAN+rVV10": -0.91, "rev-vdW-DF2": -0.8, "optB88-vdW": -1.08, "HSE06-D3(BJ)": -1.05, "ωB97M-V": -1.04, "spread": "0.28 eV (31%)"}, "vibrations": "calculated", "desorption": {"log10_prefactor_per_second_at_250_C": 17.6, "log10_rate_constant_per_second": {"r²SCAN+rVV10": [8.0, 9.8, 11.0], "rev-vdW-DF2": [9.3, 10.9, 12.0], "optB88-vdW": [6.0, 8.2, 9.7], "HSE06-D3(BJ)": [6.3, 8.5, 9.9], "ωB97M-V": [6.5, 8.6, 10.0], "spread": [3.3, 2.7, 2.3]}}}, "fastest_reaction_by_r²SCAN+rVV10_at_250_C": {"equation": "N–H* + Ru(EtCp)₂ → N–Ru(EtCp)* + EtCpH", "doubts": ["Some of these results are doubtful; see the notes after them."], "sort": "exchange of its EtCp with the face's N–H", "lengths_at_its_top_Å": {"N–H, parting": 1.43, "H–C, forming": 1.29, "Ru–N, forming": 2.11}, "barrier_eV": {"r²SCAN+rVV10": 2.53, "rev-vdW-DF2": 2.42, "optB88-vdW": 2.37, "HSE06-D3(BJ)": 2.73, "ωB97M-V": 3.03, "spread": "0.66 eV (26%)"}, "reaction_energy_with_the_by_product_in_the_gas_eV": {"r²SCAN+rVV10": 1.74, "rev-vdW-DF2": 1.67, "optB88-vdW": 1.47, "HSE06-D3(BJ)": 1.69, "ωB97M-V": 1.82, "spread": "0.35 eV (20%)"}, "desorption_barrier_of_the_by_product_eV": {"r²SCAN+rVV10": 0.66, "rev-vdW-DF2": 0.56, "optB88-vdW": 0.74, "HSE06-D3(BJ)": 0.54, "ωB97M-V": 0.48, "spread": "0.26 eV (39%)"}, "vibrations": "calculated", "log10_prefactor_per_second_at_250_C": 12.3, "notes_on_the_results": {"doubts": ["A stretch of its way has no located saddle, and a higher one may lie there.", "A path with a saddle 0.18 eV lower was passed over, for its poorer product or its other stages."]}}, "log10_rate_of_the_fastest_reaction_per_site_per_second": {"r²SCAN+rVV10": [-20.0, -16.4, -14.0], "rev-vdW-DF2": [-20.1, -16.5, -14.1], "optB88-vdW": [-16.2, -13.4, -11.4], "HSE06-D3(BJ)": [-20.8, -17.1, -14.5], "ωB97M-V": [-24.4, -20.1, -17.0], "spread": [8.2, 6.7, 5.6]}, "notes_on_the_results": {"doubts": ["The bound molecule comes within 2.7 Å of its periodic image, so its energy includes that contact."]}}}, "inhibitor_on_the_clean_surfaces": {"Ru(0001)": {"cell": "1.01 nm², 64 atoms before the gas, 3×3 k-points and 510 eV", "whole_molecule": {"held_by": "2 bonds between its S and the face's Ru", "shortest_distances_Å": {"its S to the face's Ru": 2.3}, "bader_charge_of_the_bound_molecule_e": 0.01, "binding_energy_eV": {"r²SCAN+rVV10": -1.94, "rev-vdW-DF2": -1.69, "optB88-vdW": -1.6, "spread": "0.34 eV (18%)"}, "vibrations": "calculated", "desorption": {"log10_prefactor_per_second_at_250_C": 17.4, "log10_rate_constant_per_second": {"r²SCAN+rVV10": [-4.7, -0.4, 2.4], "rev-vdW-DF2": [-1.7, 2.0, 4.4], "optB88-vdW": [-0.7, 2.8, 5.1], "spread": [4.0, 3.2, 2.7]}}}, "fastest_reaction_by_r²SCAN+rVV10_at_250_C": {"equation": "EtSH → SEt* + H*, by S–H scission", "sort": "scission of its S–H bond", "lengths_at_its_top_Å": {"S–H, parting": 1.42}, "bader_charge_of_the_gas's_atoms_at_its_end_e": -0.52, "barrier_eV": {"r²SCAN+rVV10": 0.18, "rev-vdW-DF2": 0.19, "optB88-vdW": 0.22, "spread": "0.04 eV (22%)"}, "top_eV": {"r²SCAN+rVV10": -1.76, "rev-vdW-DF2": -1.5, "optB88-vdW": -1.38, "spread": "0.38 eV (22%)"}, "vibrations": "calculated and estimated", "log10_prefactor_per_second_at_250_C": 12.5}, "log10_rate_of_the_fastest_reaction_per_site_per_second": {"r²SCAN+rVV10": [5.5, 5.5, 5.4], "rev-vdW-DF2": [5.5, 5.5, 5.4], "optB88-vdW": [5.5, 5.5, 5.4], "spread": [0.0, 0.0, 0.0]}, "other_reactions": [{"equation": "EtSH → C₂H₅S* + H*"}, {"equation": "EtSH → C₂H₅S* + H*, by C–H scission", "doubts": ["Some of these results are doubtful; see the notes after them."], "r²SCAN+rVV10": {"top_eV": -1.37}, "notes_on_the_results": {"doubts": ["Another proposed path, which might be lower, came to nothing in DFT.", "Its reaction energy is that of a lower form of the product, to which no way was calculated."]}}]}, "Si₃N₄": {"cell": "1.16 nm², 105 atoms before the gas, 1×1 k-points and 510 eV", "whole_molecule": {"held_by": "1 hydrogen bond between its H and the face's N and 1 hydrogen bond between its S and the face's H", "shortest_distances_Å": {"its H to the face's N": 2.01, "its S to the face's H": 2.49}, "bader_charge_of_the_bound_molecule_e": -0.04, "binding_energy_eV": {"r²SCAN+rVV10": -0.67, "rev-vdW-DF2": -0.62, "optB88-vdW": -0.74, "HSE06-D3(BJ)": -0.76, "ωB97M-V": -0.64, "spread": "0.14 eV (21%)"}, "vibrations": "calculated", "desorption": {"log10_prefactor_per_second_at_250_C": 16.5, "log10_rate_constant_per_second": {"r²SCAN+rVV10": [9.7, 11.1, 11.9], "rev-vdW-DF2": [10.3, 11.5, 12.3], "optB88-vdW": [8.9, 10.3, 11.3], "HSE06-D3(BJ)": [8.6, 10.1, 11.2], "ωB97M-V": [10.0, 11.3, 12.1], "spread": [1.7, 1.4, 1.1]}}}, "fastest_reaction_by_r²SCAN+rVV10_at_250_C": {"equation": "NH₂* + EtSH → SEt* + NH₃", "sort": "condensation of its S–H with the face's N–H group", "lengths_at_its_top_Å": {"S–H, parting": 2.35, "H–N, forming": 1.03, "Si–S, forming": 2.82}, "barrier_eV": {"r²SCAN+rVV10": 1.1, "rev-vdW-DF2": 1.01, "optB88-vdW": 1.07, "HSE06-D3(BJ)": 1.07, "ωB97M-V": 1.12, "spread": "0.11 eV (10%)"}, "top_eV": {"r²SCAN+rVV10": 0.43, "rev-vdW-DF2": 0.39, "optB88-vdW": 0.33, "HSE06-D3(BJ)": 0.31, "ωB97M-V": 0.48, "spread": "0.17 eV (40%)"}, "desorption_barrier_of_the_by_product_eV": {"r²SCAN+rVV10": 0.52, "rev-vdW-DF2": 0.49, "optB88-vdW": 0.54, "HSE06-D3(BJ)": 0.54, "ωB97M-V": 0.52, "spread": "0.05 eV (10%)"}, "vibrations": "calculated", "log10_prefactor_per_second_at_250_C": 11.8}, "log10_rate_of_the_fastest_reaction_per_site_per_second": {"r²SCAN+rVV10": [-6.3, -5.0, -4.1], "rev-vdW-DF2": [-5.8, -4.6, -3.8], "optB88-vdW": [-5.2, -4.1, -3.3], "HSE06-D3(BJ)": [-4.9, -3.8, -3.1], "ωB97M-V": [-6.9, -5.5, -4.5], "spread": [2.0, 1.7, 1.4]}, "other_reactions": [{"equation": "EtSH → SEt* + H*, by S–H scission, opening one of the face's Si–N bonds", "notes_on_the_results": {"doubts": ["At 250 °C its product mostly falls back."]}}]}}, "inhibitor_layers": {"Ru(0001)": {"form": "a layer of C₂H₅S from EtSH, held by S–Ru bonds (EtSH → C₂H₅S* + ½ H₂)", "molecules_in_the_cell": 10, "molecules_per_nm2": 6.3, "height_Å": 5.3, "bonds_to_the_face": {"S–Ru": {"for_each_molecule": 2.6, "mean_Å": 2.36}}, "share_of_the_face_hidden_from_above": 0.98, "widest_opening_from_above_Å": 0.7, "widest_opening_with_one_missing_Å": 0.7, "energy_of_adding_the_first_eV": {"r²SCAN+rVV10": -2.73, "rev-vdW-DF2": -2.5, "optB88-vdW": -2.42, "spread": "0.31 eV (11%)"}, "loss_by_heat": {"equation": "C₂H₅S* → C₂H₅* + S*", "doubts": ["Some of these results are doubtful; see the notes after them."], "top_eV": {"r²SCAN+rVV10": 0.85, "rev-vdW-DF2": 0.8, "optB88-vdW": 0.84, "spread": "0.05 eV (6%)"}, "reaction_energy_eV": {"r²SCAN+rVV10": -0.01, "rev-vdW-DF2": 0.01, "optB88-vdW": 0.02, "spread": "0.03 eV"}, "vibrations": "calculated and estimated", "log10_rate_of_crossing_its_top_per_molecule_per_second": {"r²SCAN+rVV10": [3.3, 5.2, 6.4], "rev-vdW-DF2": [3.9, 5.6, 6.8], "optB88-vdW": [3.5, 5.3, 6.6], "spread": [0.6, 0.4, 0.4]}, "notes_on_the_results": {"doubts": ["By r²SCAN+rVV10 at 250 °C its product mostly falls back, so its rate of crossing is an upper limit on its decomposing by this path.", "In C₂H₅S* → C₂H₅* + S* nothing was followed to the gas. Its products lie where the path ended, which may be far above their lowest places. So the molecule may decompose nearly as fast as it crosses that top.", "The layer is crowded, in that its weakest molecule gains 1.5 eV less than a lone one in r²SCAN+rVV10. Any one molecule's loss can relieve that, so a fast loss may only thin the layer."]}}, "loss_by_H₂": {"equation": "C₂H₅S* + H₂ → EtSH + H*", "doubts": ["Some of these results are doubtful; see the notes after them."], "top_eV": {"r²SCAN+rVV10": 0.74, "rev-vdW-DF2": 0.79, "optB88-vdW": 0.79, "spread": "0.05 eV (7%)"}, "reaction_energy_with_the_by_product_in_the_gas_eV": {"r²SCAN+rVV10": 0.92, "rev-vdW-DF2": 0.86, "optB88-vdW": 0.92, "spread": "0.06 eV (7%)"}, "vibrations": "calculated", "log10_rate_per_molecule_per_second": {"r²SCAN+rVV10": [-5.0, -3.1, -1.9], "rev-vdW-DF2": [-5.4, -3.5, -2.2], "optB88-vdW": [-5.5, -3.6, -2.3], "spread": [0.5, 0.5, 0.4]}, "notes_on_the_results": {"doubts": ["The layer is crowded, in that its weakest molecule gains 1.5 eV less than a lone one in r²SCAN+rVV10. Any one molecule's loss can relieve that, so a fast loss may only thin the layer."]}}}, "Si₃N₄": {"form": "a layer of C₂H₅S from EtSH, held by S–Si bonds, in place of some of the face's NH₂ (EtSH + NH₂* → C₂H₅S* + NH₃)", "molecules_in_the_cell": 4, "molecules_per_nm2": 3.4, "height_Å": 2.5, "bonds_to_the_face": {"S–Si": {"for_each_molecule": 1.0, "mean_Å": 2.16}}, "share_of_the_face_hidden_from_above": 0.76, "widest_opening_from_above_Å": 2.5, "widest_opening_with_one_missing_Å": 4.9, "face's_protons_left_in_the_cell": {"N–H": 7}, "energy_of_adding_the_first_eV": {"r²SCAN+rVV10": -0.31, "rev-vdW-DF2": -0.34, "optB88-vdW": -0.4, "HSE06-D3(BJ)": -0.48, "ωB97M-V": -0.33, "spread": "0.17 eV (55%)"}, "notes_on_the_results": {"doubts": ["By r²SCAN+rVV10 this form wouldn't be taken up in 100 s at 100 Pa and then stay for a second, between 100 and 300 °C, so the layer may not form."]}}}, "precursor_on_a_full_layer": {"Ru(0001)": {"note": "These take the layer as given, though r²SCAN+rVV10 doesn't show it to stay at 150 or 250 or 350 °C.", "cell": "1.57 nm², with 180 atoms in the slab and its layer, 2×2 k-points and a cutoff of 510 eV", "not_searched": ["The clean face's reaction Ru(EtCp)₂ → Ru(EtCp)* + EtCp* wasn't searched here."], "whole_molecule": {"held_by": "no bond or hydrogen bond, going by distances", "shortest_distances_Å": {"its H to an inhibitor's H": 2.04}, "height_of_its_Ru_above_the_undisturbed_layer's_highest_heavy_atom_Å": 3.7, "bader_charge_of_the_bound_molecule_e": 0.0, "binding_energy_eV": {"r²SCAN+rVV10": -0.71, "rev-vdW-DF2": -0.58, "optB88-vdW": -0.87, "spread": "0.29 eV (41%)"}, "vibrations": "estimated", "desorption": {"log10_prefactor_per_second_at_250_C": 18.2, "log10_rate_constant_per_second": {"r²SCAN+rVV10": [11.1, 12.5, "at once"], "rev-vdW-DF2": [12.6, "at once", "at once"], "optB88-vdW": [9.2, 11.0, 12.1], "spread": [3.4, null, null]}}}, "fastest_reaction_by_r²SCAN+rVV10_at_250_C": {"equation": "Ru(EtCp)₂ → C₁₄H₁₇Ru* + H*, by C–H scission", "doubts": ["Its way in between the inhibitors wasn't followed all the way from the gas, and may have a higher point.", "Some of these results are doubtful; see the notes after them."], "sort": "scission of one of its C–H bonds", "lengths_at_its_top_Å": {"C–H, parting": 1.62}, "barrier_eV": {"r²SCAN+rVV10": 2.96, "rev-vdW-DF2": 3.02, "optB88-vdW": 3.02, "spread": "0.06 eV (2%)"}, "top_eV": {"r²SCAN+rVV10": 2.25, "rev-vdW-DF2": 2.43, "optB88-vdW": 2.15, "spread": "0.28 eV (12%)"}, "reaction_energy_eV": {"r²SCAN+rVV10": 1.76, "rev-vdW-DF2": 1.95, "optB88-vdW": 1.62, "spread": "0.33 eV (19%)"}, "vibrations": "estimated", "log10_prefactor_per_second_at_250_C": 12.2, "notes_on_the_results": {"doubts": ["By r²SCAN+rVV10 at 250 °C its H could return within a second, so its rate holds only if that H is carried off.", "Its saddle wasn't followed down to the reactants and the products."]}}, "log10_rate_of_the_fastest_reaction_per_site_per_second": {"r²SCAN+rVV10": [-27.5, -22.6, -19.3], "rev-vdW-DF2": [-29.7, -24.5, -20.9], "optB88-vdW": [-26.4, -21.8, -18.6], "spread": [3.3, 2.7, 2.3]}}, "Si₃N₄": "It wasn't calculated, since this layer isn't shown to stay at any of these temperatures, by any of the methods."}, "precursor_on_a_layer_with_one_molecule_missing": {"Ru(0001)": {"note": "These take the layer as given, though r²SCAN+rVV10 doesn't show it to stay at 150 or 250 or 350 °C.", "cell": "1.57 nm², with 172 atoms in the slab and its layer, 2×2 k-points and a cutoff of 510 eV", "not_searched": ["The clean face's reaction Ru(EtCp)₂ → Ru(EtCp)* + EtCp* wasn't searched here."], "whole_molecule": {"held_by": "no bond or hydrogen bond, going by distances", "shortest_distances_Å": {"its Ru to an inhibitor's H": 3.1}, "height_of_its_Ru_above_the_undisturbed_layer's_highest_heavy_atom_Å": 3.0, "bader_charge_of_the_bound_molecule_e": 0.01, "binding_energy_eV": {"r²SCAN+rVV10": -0.66, "rev-vdW-DF2": -0.53, "optB88-vdW": -0.78, "spread": "0.25 eV (38%)"}, "vibrations": "estimated", "desorption": {"log10_prefactor_per_second_at_250_C": 18.2, "log10_rate_constant_per_second": {"r²SCAN+rVV10": [11.8, 13.0, "at once"], "rev-vdW-DF2": ["at once", "at once", "at once"], "optB88-vdW": [10.3, 11.8, 12.8]}}}, "fastest_reaction_by_r²SCAN+rVV10_at_250_C": {"equation": "Ru(EtCp)₂ → C₁₄H₁₇Ru* + H*, by C–H scission", "doubts": ["Some of these results are doubtful; see the notes after them."], "sort": "scission of one of its C–H bonds", "lengths_at_its_top_Å": {"C–H, parting": 1.58}, "barrier_eV": {"r²SCAN+rVV10": 1.13, "rev-vdW-DF2": 1.29, "optB88-vdW": 1.36, "spread": "0.23 eV (20%)"}, "reaction_energy_eV": {"r²SCAN+rVV10": -0.04, "rev-vdW-DF2": 0.28, "optB88-vdW": 0.11, "spread": "0.32 eV"}, "vibrations": "estimated", "log10_prefactor_per_second_at_250_C": 12.3, "notes_on_the_results": {"doubts": ["By r²SCAN+rVV10 at 250 °C its H could return within a second, so its rate holds only if that H is carried off.", "Its saddle wasn't followed down to the reactants and the products."]}}, "log10_rate_of_the_fastest_reaction_per_site_per_second": {"r²SCAN+rVV10": [-6.4, -5.6, -5.0], "rev-vdW-DF2": [-9.7, -8.3, -7.3], "optB88-vdW": [-7.6, -6.6, -5.8], "spread": [3.3, 2.7, 2.3]}}, "Si₃N₄": "It wasn't calculated, since this layer isn't shown to stay at any of these temperatures, by any of the methods."}, "comparison": {"about": "These are calculated steps on ideal slabs, and no forecast of whether or where a film grows, even where the methods agree. A rule that we built on such steps called 22 of 50 published cases of selective deposition rightly (44%), where always saying “no selectivity” gets 25. What follows comes from the same states as the rates above. The precursor's uptake is how often an empty site gains it for at least a second. Where the bound molecule stays that long, every collision is assumed to count, less any that a calculated saddle before that state turns back. Otherwise it's the collisions times the chance of its likeliest reaction that leaves its central atom there. It has a range where a product can fall back or carry that atom off, or where the whole molecule, if it ignored its neighbours, would fill most sites but leaves within a second, as the further step that uses that state up takes a second or no time. Where r²SCAN+rVV10 has a by-product leave within that second, its calculated exit is the further step, and gives no range. By our own criterion the inhibitor stays where a lone molecule takes the layer's form within 100 s at 100 Pa, and then can't return to the gas within a second. A form that loses an H to a metal, or an acidic one to a bare metallic nitride's N or a metal's adsorbed O (whose hop to the metal is assumed), stays instead unless it's over 0.2 eV uphill in free energy, with that H adsorbed or gone as H₂ at 0.1 Pa, and always where we lack the H's energy. The layer is then taken to be complete, unless heat removes one of its molecules, or takes one over the top of a scission on a metal (other than a β hydrogen's), within a second, which may only thin it, and the precursor then has no rate. Nor has it where a form that wouldn't last crosses such a top, or loses one of two fragments other than H, sooner than it returns to the gas. Otherwise, where no form stays the surface is taken to be clean, though a few molecules may still break there, and where only another form does, whose layer wasn't calculated, the precursor has no rate. A layer is full by our own cut-off on what a further molecule gains, and a missing molecule's site is as it was before the inhibitor came. Further bonds, cross-links and reactions of a molecule's leftover ligands are left out, and only a few sorts of loss were searched. A form that has given off a by-product is assumed not to return, though on a hydroxylated oxide it might, by taking a neighbouring OH's proton.", "the_inhibitor's_fate": {"Ru(0001)": {"r²SCAN+rVV10": ["thins or decomposes", "thins or decomposes", "thins or decomposes"], "rev-vdW-DF2": ["thins or decomposes", "thins or decomposes", "thins or decomposes"], "optB88-vdW": ["thins or decomposes", "thins or decomposes", "thins or decomposes"]}, "Si₃N₄": {"r²SCAN+rVV10": ["reacts too slowly to stay", "reacts too slowly to stay", "reacts too slowly to stay"], "rev-vdW-DF2": ["reacts too slowly to stay", "reacts too slowly to stay", "reacts too slowly to stay"], "optB88-vdW": ["reacts too slowly to stay", "reacts too slowly to stay", "reacts too slowly to stay"], "HSE06-D3(BJ)": ["reacts too slowly to stay", "reacts too slowly to stay", "reacts too slowly to stay"], "ωB97M-V": ["reacts too slowly to stay", "reacts too slowly to stay", "reacts too slowly to stay"]}}, "log10_of_the_precursor's_uptake_on_Ru(0001)_over_that_on_Si₃N₄": {"without the inhibitor": {"r²SCAN+rVV10": [24.2, 20.6, 18.1], "rev-vdW-DF2": [24.3, 20.7, 18.2], "optB88-vdW": [20.4, 17.5, 15.5], "spread": [3.9, 3.2, 2.7]}}, "at_250_C": {"the inhibitor": "By r²SCAN+rVV10, on Ru(0001) the inhibitor thins or decomposes, and on Si₃N₄ it reacts too slowly to stay. On Ru(0001) heat breaks up a better-held molecule of the layer in very roughly 10^-5 s (C₂H₅S* → C₂H₅* + S*, +0.0 eV), though its fragments may rejoin. What that leaves can differ from the calculated gap.", "without the inhibitor": "By r²SCAN+rVV10, on Ru(0001) the precursor binds by 3.2 eV and stays, and is assumed to be taken up at every collision, which is an upper limit, as any barrier on its way in is left out. On Ru(0001) its bound state already has a bond far longer than in the gas, and so is partly reacted. On Si₃N₄ the precursor is taken up by reacting (N–H* + Ru(EtCp)₂ → N–Ru(EtCp)* + EtCpH), at under 10^-10 s⁻¹. On Si₃N₄ part of that reaction's way has no calculated top, so the rate may be too high. On Si₃N₄ that reaction may have an easier way than the one that is given, so the rate may be too low. Its calculated uptake is at least tenfold faster on Ru(0001) by all 3 methods."}}}